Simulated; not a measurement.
{"formula": "TiMnIrSn", "space_group": "F-43m", "property": "band gap", "method": {"name": "HSE06, without phonons or spin–orbit coupling", "program": "dft", "known_error": "In our tests HSE06 closed several narrow gaps, of up to 0.3 eV, and an optical one of 0.75 eV. A zero can also be false where the real crystal has a lower symmetry."}, "notes": ["The remaining notes are on the crystal's structure and ground state.", "r²SCAN can give a metal moments that are too large, or that the real one lacks, and can choose the wrong order."], "caution": "The crystal's structure or ground state is in some doubt; see the notes after the results.", "structure": {"cell": {"a": 6.339}, "sites": [["Ti", "4a", 0, 0, 0], ["Mn", "4c", 0.25, 0.25, 0.25], ["Ir", "4d", 0.75, 0.75, 0.75], ["Sn", "4b", 0.5, 0.5, 0.5]], "relaxed_in": "r²SCAN", "starting_structure": "a calculated one from the Open Quantum Materials Database"}, "values": {"band_gap_eV": 0.0}, "ground_state": {"method": "r²SCAN", "program": "dft", "energy_above_hull_meV_per_atom": 126, "band_gap_eV": 0.0, "band_gap_with_spin_orbit_eV": 0.0, "magnetic_order": "antiferromagnetic"}, "notes_on_the_results": {"notes": ["The remaining notes are on the crystal's structure and ground state.", "In its magnetic order, a distortion strains the crystal by up to 2.8%, which is averaged out in the structure that is given."]}, "run_times": {"this_property": ["HSE06 single point with band energies (8 atoms, 108 k-points, bands at 9 k-points, spin-polarised): 61 s on 16 vCPUs (AMD EPYC).", "HSE06 single point (8 atoms, 108 k-points, spin-polarised): 38 s on 16 vCPUs (AMD EPYC).", "Together these used 26 vCPU-minutes."]}}